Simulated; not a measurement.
{"title": "Dissociative adsorption, on bare α-Al₂O₃(0001): SiH₃(NSi₂H₆) dissociates at its bond to NSi₂H₆", "sort": "dissociative adsorption", "process": "Steps of this sort occur in chemical vapour and atomic layer deposition. These molecules and this surface are one of many combinations that were calculated for comparison, and need not be a working process.", "equation": "SiH₃(NSi₂H₆) → SiH₃* + NSi₂H₆*", "notation": "A star marks what is bound to the surface. NSi₂H₆ is disilylamido.", "surface": "bare α-Al₂O₃(0001)", "molecules": ["SiH₃(NSi₂H₆), trisilylamine (TSA)"], "series": [{"series": "on several surfaces: SiH₃(NSi₂H₆) dissociates at its bond to NSi₂H₆", "what_changes": "the surface", "here": "bare α-Al₂O₃(0001)"}, {"series": "on bare α-Al₂O₃(0001): SiH₃L dissociates at its bond to L", "what_changes": "the ligand L", "here": "NSi₂H₆"}], "method": {"slab": "The slab was cut from the bulk crystal, with 4 Al–O₃–Al layers, of which the lowest is held. Its back is bare and relaxed. The cell has r²SCAN+rVV10's own lattice constants. For this record DFT relaxed all but the 35 held atoms of the slab's 140 (Al₅₆O₈₄), in a periodic cell of 12.58 by 12.58 Å at 120° (1.37 nm²) that is 25 Å high. Any DFT that went into making the slab beforehand, as for its lattice constants, was done in our DFT code, another plane-wave PAW code.", "dft": "Plane-wave PAW DFT in VASP 6.6.1, with a cutoff of 500 eV, the Γ point alone, Gaussian smearing of 0.01 eV and a dipole correction. Each gas is one molecule in a box, at the same cutoff. The PAW datasets are VASP's Al, H_GW, N_GW_new, O_GW_new and Si, whose projectors are applied in real space on slabs. Structures were converged on r²SCAN+rVV10's own forces, to 0.03 eV/Å unless a doubt says otherwise, by our optimiser, in which a learned potential only chooses the next point. Each energy is then a single point from a fresh start, with its total moment held at a whole number. Where a closed shell on a slab had orbitals that polarise easily, or a narrow gap, a start with opposed moments was tried too, and a triplet if that won, if the gap was narrow or, in r²SCAN+rVV10, if one atom had filled and empty levels close together. A molecule with a small gap was tried at other total moments. Other methods began from r²SCAN+rVV10's moments, and on a slab kept an open shell's total. The lowest state is given, and that search can miss a lower one. The values in HSE06-D3(BJ), rev-vdW-DF2 and RPBE are such single points on r²SCAN+rVV10's structures, and not those methods' own minima or saddles. RPBE has no dispersion term, so can put a state that dispersion binds, as it does a large adsorbed molecule, far too high. Short launches in RPBE start each run, seed its spins, and print the charges of r²SCAN+rVV10's orbitals, which they then hold still. Their energies and forces, of which VASP can warn, aren't used.", "search": "Paths were searched with the potential PET-MAD (PET-MAD-S 1.6, learned from r²SCAN without spin), with D3(BJ) added. From 3 choices of reacting atoms it relaxed 221 poses with the bonds half made, tried to climb from 38 of them to saddles, and drove the bonds from 52 other starts, and found 31 paths, repeats included. The choices were of these sorts: with the molecule's Si brought to an O atom bonded to three Al, and its N to an Al atom bonded to three O, across the bond between those; with the molecule's Si brought to an O atom bonded to three Al, and its N to an Al atom bonded to three O. A second learned potential made 145 further searches for saddles and relaxed 200 poses of the adsorbed gas. 3 of the lowest paths were then tried in DFT. The record gives one that runs downhill from the gas if there is one, and otherwise the lowest, preferring those without side reactions. Each saddle has a negative curvature in DFT, and was followed down on both sides. A lower path, or another reaction altogether, may exist. Any barrier between the gas and the path's start wasn't searched for in DFT.", "zero_point_terms": "They are harmonic, from the vibrations of 15 atoms at and around the reacting bonds, with all the others held. Each is for r²SCAN+rVV10's own states, and needn't suit a method whose value is between others. None is given for a value whose free molecule isn't wholly among those atoms. DFT's are from central differences of 0.03 Å, which soften the turning of an X–H, so that a free H₂'s or HF's reads up to about 200i cm⁻¹. "}, "known_errors": ["This sort of step missed our check against measurements. Against 2 measured activation energies of water's and methanol's sticking on Si(001), with zero-point terms added, r²SCAN+rVV10 was off by 0.45 eV on average (123% of their mean size), and too low in each. On the same structures the error was 0.27 eV (74%) in HSE06-D3(BJ), 0.33 eV (92%) in rev-vdW-DF2, 0.15 eV (40%) in RPBE. An apparent activation energy of sticking is only a rough measure of the saddle's energy from the gas. No precursor was checked. These checks, and any counts of repeated searches, are from calculations in our DFT code, another code. On our DFT code's structures for 81 cases, VASP's barriers and energies differed from that code's by a mean 0.016 eV in r²SCAN+rVV10 (1.4% of their mean size), by 0.009 eV or less in HSE06-D3(BJ) and RPBE (under 1%), and by 0.031 eV in rev-vdW-DF2 (3%). In the 38 quickest of 64 cases that were repeated whole, r²SCAN+rVV10's values differed by a median 0.013 eV (1%). But three of those searches ended with another path or site, and had values up to fourfold, or 1.5 eV, apart.", "In 97 random steps of this kind, searched with one potential, a second search with twice the tries found a path more than 0.1 eV lower, or one with no barrier, in 16, where barriers averaged 0.9 eV. Three slower ones hadn't ended, and neither search can find a mechanism that wasn't among its routes.", "In our DFT code, a finer k-mesh moved barriers and reaction energies by under 0.01 eV on average (under 1%), and by 0.17 eV at most.", "Energies are electronic ones, extrapolated to no smearing, with no zero-point, thermal or entropy terms and no spin–orbit coupling. They hold for this slab and coverage, and the slab's size wasn't varied for this case."], "doubts": ["Some of these results are doubtful; see the notes after them."], "reacting_bonds": {"site_and_mechanism": "with the molecule's Si brought to an O atom bonded to three Al, and its N to an Al atom bonded to three O", "bonds_to_form": ["Si141–O125", "N146–Al134"], "bonds_to_break": ["Si141–N146"]}, "outcome": "Two saddles were found on the path.", "values": [{"quantity": "barrier, for a part of the step", "definition": "The energy of saddle 1 less that of the path's start. It's the path's largest rise from a minimum to a later saddle.", "eV": {"r²SCAN+rVV10": 0.44, "HSE06-D3(BJ)": 0.47, "rev-vdW-DF2": 0.41, "RPBE": 0.48}, "agreement": "The slab's 3 methods with dispersion span 0.06 eV, or 14% of r²SCAN+rVV10's value.", "zero_point_term_to_add_eV": {"r²SCAN+rVV10": -0.01}}, {"quantity": "saddle's energy from the gas, for a part of the step", "definition": "The energy of saddle 1 less that of the reactants apart. It's negative where the saddle lies below the gas's level.", "eV": {"r²SCAN+rVV10": -1.3, "HSE06-D3(BJ)": -1.57, "rev-vdW-DF2": -1.25, "RPBE": 0.13}, "agreement": "The slab's 3 methods with dispersion agree on the sign, and span 0.32 eV, or 25% of r²SCAN+rVV10's value. RPBE, without dispersion, has the opposite sign to r²SCAN+rVV10."}, {"quantity": "reverse barrier, for a part of the step", "definition": "The energy of saddle 1 less that of the path's end. It's the largest such rise on the way back from the path's end.", "eV": {"r²SCAN+rVV10": 1.09, "HSE06-D3(BJ)": 0.95, "rev-vdW-DF2": 1.08, "RPBE": 0.96}, "agreement": "The slab's 3 methods with dispersion span 0.14 eV, or 13% of r²SCAN+rVV10's value.", "zero_point_term_to_add_eV": {"r²SCAN+rVV10": 0.04}}, {"quantity": "adsorption energy", "definition": "The energy of intermediate 1 less that of the reactants apart. It's negative where the gas binds, before it reacts. But that state lies past the path's highest saddle, so it isn't the one in which the gas first binds. Only places near the reacting sites were searched.", "eV": {"r²SCAN+rVV10": -2.07, "HSE06-D3(BJ)": -2.32, "rev-vdW-DF2": -1.95, "RPBE": -0.65}, "agreement": "The slab's 3 methods with dispersion agree on the sign, and span 0.37 eV, or 18% of r²SCAN+rVV10's value. RPBE, without dispersion, has the same sign as r²SCAN+rVV10."}, {"quantity": "reaction energy", "definition": "The energy of the path's end less that of the reactants apart. It's negative where the step releases energy. The product is the minimum in which this path ends, and may not be the lowest.", "eV": {"r²SCAN+rVV10": -2.39, "HSE06-D3(BJ)": -2.52, "rev-vdW-DF2": -2.33, "RPBE": -0.83}, "agreement": "The slab's 3 methods with dispersion agree on the sign, and span 0.19 eV, or 8% of r²SCAN+rVV10's value. RPBE, without dispersion, has the same sign as r²SCAN+rVV10."}], "notes": ["Where two minima follow each other on the path, the saddle between them wasn't located. They can differ in conformation or in bonding.", "A separate search over sites and conformers found no product of this equation alone that lies more than 0.05 eV below this path's.", "No rate is given, since the barrier or the vibrations that were calculated don't support one.", "HSE06-D3(BJ)'s exact exchange is on VASP's coarser grid (PRECFOCK = Fast). "], "states": {"about": "All of these are r²SCAN+rVV10's, unless a key names another method. An atom's number is its place in the cell, and a bonded neighbour is any atom within about 1.3 times the sum of the covalent radii, which at a saddle can be a mere contact. Energies count from the surface before the step, with any arriving gas far away. An imaginary wavenumber is from DFT's curvature along a direction that the optimiser's model gave, so its size is roughly a lower limit. Stiff vibrations are the harmonic ones above 1300 cm⁻¹, of the atoms around the reacting bonds alone. A slab's gap and edges are those of the whole thin slab at its k-points, surface states and underside included, so they aren't the material's own. Where a molecule has no bound empty level, its LUMO is a state of its box. The dipole is the whole cell's, and is positive where its positive end is on top. Bader's charges are from VASP's smooth valence density, in basins that critic2 found, and in tests lay up to 0.23 e from those of our DFT code (about 6% of Si's, and 10% of H's). ", "in_order": [{"state": "the surface before the step", "is": "a minimum", "bonded_neighbours_Å": {"O125": "Al138 1.69, Al111 1.80, Al104 1.89", "Al134": "O121 1.69, O113 1.69, O132 1.69, Al71 3.17"}, "bader_charges_e": {"O125": -1.64, "Al134": 2.45}, "gap_eV": {"r²SCAN+rVV10": 5.36, "HSE06-D3(BJ)": 6.16}, "band_edges_from_the_vacuum_eV": {"r²SCAN+rVV10": {"highest_filled": -6.7, "lowest_empty": -1.34}, "HSE06-D3(BJ)": {"highest_filled": -7.44, "lowest_empty": -1.28}}, "dipole_e_Å": -0.02}, {"state": "the arriving gas", "is": "a molecule of Si₃NH₉", "lengths_Å": {"Si141–N146": 1.73}, "stiff_vibrations_per_cm": [2213, 2215, 2219], "bonded_neighbours_Å": {"Si141": "H144 1.48, H143 1.48, H142 1.48, N146 1.73", "N146": "Si145 1.73, Si147 1.73, Si141 1.73"}, "bader_charges_e": {"Si141": 2.74, "N146": -2.33}, "homo_lumo_gap_eV": {"r²SCAN+rVV10": 5.71, "HSE06-D3(BJ)": 6.39}}, {"state": "the path's start", "is": "a minimum", "energy_eV": -1.75, "lengths_Å": {"Si141–O125": 3.88, "N146–Al134": 1.97, "Si141–N146": 1.81}, "stiff_vibrations_per_cm": [2210, 2260, 2290], "bonded_neighbours_Å": {"O125": "Al138 1.69, Al111 1.80, Al104 1.90", "Al134": "O121 1.72, O113 1.72, O132 1.72, N146 1.97", "Si141": "H143 1.47, H142 1.48, H144 1.49, N146 1.81", "N146": "Si145 1.81, Si141 1.81, Si147 1.81, Al134 1.97"}, "bader_charges_e": {"O125": -1.65, "Al134": 2.46, "Si141": 2.69, "N146": -2.36, "sum over the atoms from the gas": 0.01}, "gap_eV": {"r²SCAN+rVV10": 4.94, "HSE06-D3(BJ)": 5.85}, "dipole_e_Å": 0.18}, {"state": "saddle 1", "is": "a saddle", "energy_eV": -1.3, "lengths_Å": {"Si141–O125": 3.08, "N146–Al134": 1.93, "Si141–N146": 1.86}, "angles_deg": {"N146–Si141–O125": 129, "Si141–N146–Al134": 100}, "imaginary_wavenumber_per_cm": 263, "stiff_vibrations_per_cm": [2004, 2088, 2304], "bonded_neighbours_Å": {"O125": "Al138 1.70, Al111 1.79, Al104 1.88", "Al134": "O113 1.71, O121 1.71, O132 1.77, N146 1.93", "Si141": "H143 1.47, H144 1.51, H142 1.51, N146 1.86, O132 2.22", "N146": "Si147 1.79, Si145 1.79, Si141 1.86, Al134 1.93"}, "bader_charges_e": {"O125": -1.65, "Al134": 2.46, "Si141": 2.73, "N146": -2.35, "sum over the atoms from the gas": -0.02}, "gap_eV": {"r²SCAN+rVV10": 4.65, "HSE06-D3(BJ)": 5.6}, "dipole_e_Å": 0.12, "other_bonds_since_the_reactants": "O132–Si141 formed"}, {"state": "intermediate 1", "is": "a minimum", "energy_eV": -2.07, "lengths_Å": {"Si141–O125": 3.08, "N146–Al134": 1.89, "Si141–N146": 2.03}, "stiff_vibrations_per_cm": [1752, 2205, 2240], "bonded_neighbours_Å": {"O125": "Al138 1.73, Al111 1.78, Al104 1.84", "Al134": "O121 1.70, O113 1.70, O132 1.85, N146 1.89", "Si141": "H144 1.48, H143 1.48, H142 1.70, O132 1.71, N146 2.03, Al138 2.98", "N146": "Si145 1.77, Si147 1.77, Si141 2.03, Al134 1.89"}, "bader_charges_e": {"O125": -1.65, "Al134": 2.46, "Si141": 2.81, "N146": -2.34, "sum over the atoms from the gas": 0.02}, "gap_eV": {"r²SCAN+rVV10": 5.19, "HSE06-D3(BJ)": 5.98}, "dipole_e_Å": 0.02, "other_bonds_since_the_reactants": "O132–Si141, Al138–Si141 and Al138–H142 formed, and Al104–O132 parted"}, {"state": "intermediate 2", "is": "a minimum", "energy_eV": -1.88, "lengths_Å": {"Si141–O125": 2.82, "N146–Al134": 1.89, "Si141–N146": 3.67}, "other_bonds_since_the_reactants": "O132–Si141, Al137–H150, Al138–Si141 and Al138–H142 formed, and Al104–O132 and Al106–O132 parted"}, {"state": "saddle 2", "is": "a saddle", "energy_eV": -1.77, "lengths_Å": {"Si141–O125": 2.17, "N146–Al134": 1.9, "Si141–N146": 3.97}, "angles_deg": {"N146–Si141–O125": 139, "Si141–N146–Al134": 50}, "stiff_vibrations_per_cm": [1357, 1782, 2122, 2243], "bonded_neighbours_Å": {"O125": "Al138 1.75, Al111 1.91, Al104 1.94, Si141 2.17", "Al134": "O113 1.71, O121 1.72, O132 1.93, N146 1.90", "Si141": "H143 1.47, H144 1.50, H142 1.56, O132 1.70, O125 2.17", "N146": "Si145 1.70, Si147 1.72, Al134 1.90"}, "bader_charges_e": {"O125": -1.66, "Al134": 2.47, "Si141": 2.82, "N146": -2.27, "sum over the atoms from the gas": -0.02}, "gap_eV": {"r²SCAN+rVV10": 4.89, "HSE06-D3(BJ)": 5.73}, "dipole_e_Å": 0.0, "other_bonds_since_the_reactants": "O132–Si141, Al137–H150 and Al138–H142 formed, and Al104–O132 parted"}, {"state": "the path's end", "is": "a minimum", "energy_eV": -2.39, "lengths_Å": {"Si141–O125": 1.81, "N146–Al134": 1.9, "Si141–N146": 4.16}, "stiff_vibrations_per_cm": [1422, 1438, 2139], "bonded_neighbours_Å": {"O125": "Si141 1.81, Al138 1.81, Al111 1.94, Al104 2.00", "Al134": "O113 1.72, O121 1.73, O132 1.91, N146 1.90", "Si141": "H144 1.49, H142 1.73, H143 1.76, O132 1.77, O125 1.81, O118 1.81", "N146": "Si145 1.70, Si147 1.72, Al134 1.90"}, "bader_charges_e": {"O125": -1.69, "Al134": 2.47, "Si141": 2.94, "N146": -2.27, "sum over the atoms from the gas": 0.04}, "gap_eV": {"r²SCAN+rVV10": 4.26, "HSE06-D3(BJ)": 5.18}, "dipole_e_Å": -0.03, "other_bonds_since_the_reactants": "O118–Si141, O132–Si141, Al137–H150, Al138–H142 and Al139–H143 formed, and Al104–O132 parted"}]}, "structures": {"about": "Positions in Å of the reacting groups and the atoms that hold them, with the vacuum along +z. The slab is periodic in its plane, so two bonded atoms may be printed a cell apart. The minima and saddles are r²SCAN+rVV10's.", "the path's start": "Al104 10.80 2.08 11.47; Al111 8.09 1.56 11.76; O113 15.03 2.01 12.60; O118 10.57 3.56 12.63; O121 13.21 4.23 12.60; O125 9.62 1.14 12.62; O132 12.20 1.54 12.60; Al134 13.48 2.59 13.06; Al137 17.07 5.70 12.72; Al138 9.88 -0.52 12.70; Al139 8.99 4.15 12.72; Si141 12.07 1.63 15.59; H142 12.25 0.23 15.17; H143 10.83 2.25 15.07; H144 12.09 1.71 17.07; Si145 13.38 4.31 15.59; N146 13.49 2.59 15.03; Si147 15.04 1.83 15.56; H148 12.07 4.85 15.18; H149 13.45 4.25 17.07; H150 14.52 5.07 15.06; H151 14.97 1.80 17.05; H152 15.12 0.46 15.03; H153 16.16 2.70 15.15", "saddle 1": "Al104 10.77 2.08 11.44; Al111 8.08 1.55 11.74; O113 15.03 2.00 12.59; O118 10.56 3.55 12.60; O121 13.21 4.22 12.59; O125 9.61 1.13 12.58; O132 12.15 1.51 12.75; Al134 13.50 2.60 13.06; Al137 17.07 5.70 12.73; Al138 9.92 -0.51 12.91; Al139 8.98 4.15 12.70; Si141 11.61 1.43 14.91; H142 11.08 0.08 14.47; H143 10.55 2.44 14.87; H144 11.74 1.00 16.35; Si145 12.92 3.96 15.77; N146 13.21 2.39 14.95; Si147 14.52 1.48 15.77; H148 11.94 4.76 15.02; H149 12.42 3.68 17.13; H150 14.24 4.63 15.84; H151 14.33 1.64 17.23; H152 14.40 0.06 15.39; H153 15.82 2.06 15.37", "saddle 2": "Al104 10.73 2.13 11.27; Al111 8.06 1.54 11.76; O113 15.04 1.98 12.50; O118 10.56 3.51 12.55; O121 13.22 4.19 12.59; O125 9.73 1.14 12.61; O132 12.24 1.57 13.03; Al134 13.75 2.73 13.33; Al137 17.03 5.66 13.03; Al138 9.90 -0.57 12.95; Al139 8.99 4.16 12.68; Si141 11.08 1.46 14.28; H142 10.48 0.05 14.59; H143 10.09 2.44 14.74; H144 12.06 1.42 15.41; Si145 15.17 4.60 15.42; N146 14.66 3.04 14.96; Si147 15.60 1.69 15.46; H148 14.21 5.66 15.11; H149 15.59 4.63 16.84; H150 16.53 5.16 14.82; H151 16.00 1.81 16.88; H152 14.90 0.42 15.21; H153 16.97 1.53 14.78", "the path's end": "Al104 10.73 2.11 11.05; Al111 8.02 1.57 11.69; O113 15.04 1.98 12.50; O118 10.58 3.45 12.58; O121 13.21 4.19 12.58; O125 9.73 1.23 12.54; O132 12.22 1.59 12.92; Al134 13.71 2.71 13.31; Al137 17.02 5.67 13.03; Al138 9.93 -0.47 13.11; Al139 8.96 4.06 13.10; Si141 10.75 2.08 13.77; H142 10.42 0.59 14.56; H143 9.35 2.92 14.43; H144 11.48 2.67 14.92; Si145 15.12 4.57 15.42; N146 14.63 3.01 14.95; Si147 15.60 1.68 15.44; H148 14.13 5.62 15.11; H149 15.50 4.60 16.85; H150 16.47 5.15 14.84; H151 16.02 1.82 16.85; H152 14.93 0.38 15.20; H153 16.98 1.54 14.75"}, "notes_on_the_results": {"doubts": ["Si141–N146 parted between intermediate 1 and intermediate 2, where no saddle was located, so the saddles given are those of other parts of the step."]}, "run_times": ["search for the step's paths with the learned potential PET-MAD and D3(BJ) (153 atoms): 14,322 s on 16 vCPUs (AMD EPYC).", "first guesses at the step's saddles with the learned potential PET-MAD and D3(BJ) (153 atoms): 367 s on 16 vCPUs (Intel Xeon).", "searches for saddles and their ends with a learned potential, and not DFT, 3 runs (153 atoms): 17 to 223 s each on one shared H100.", "turning groups about their bonds, with no energies: 4 s on 4 vCPUs (AMD EPYC).", "relaxations with a learned potential, and not DFT, 2 runs (153 atoms): 30 to 74 s each on one shared H100.", "checks of the proposed structures with the learned potential PET-MAD and D3(BJ), 2 runs (153 atoms): 19 to 495 s each on 8 vCPUs (AMD EPYC).", "r²SCAN+rVV10 relaxation in VASP, with the learned potential PET-MAD choosing the steps, 9 runs (140 to 153 atoms): 412 to 632 s each on 32 vCPUs (AMD EPYC, Intel Xeon).", "r²SCAN+rVV10 single point in VASP, after a rough start in RPBE, 15 runs (140 to 153 atoms): 270 to 638 s each on 32 vCPUs (AMD EPYC, Intel Xeon).", "r²SCAN+rVV10 relaxation of a molecule in VASP, with the learned potential PET-MAD choosing the steps (13 atoms): 162 s on 8 vCPUs (AMD EPYC).", "r²SCAN+rVV10 single point of a molecule in VASP, after a rough start in RPBE (13 atoms): 125 s on 8 vCPUs (AMD EPYC).", "r²SCAN+rVV10 search for saddles and their ends in VASP, with the learned potential PET-MAD choosing the steps (153 atoms): 19,517 s on 32 vCPUs (AMD EPYC).", "search for the lowest product with the learned potential PET-MAD and D3(BJ) (153 atoms): 587 s on 16 vCPUs (AMD EPYC).", "rev-vdW-DF2 single point of a molecule in VASP, after a rough start in RPBE (13 atoms): 69 s on 8 vCPUs (Intel Xeon).", "RPBE single point of a molecule in VASP, after a rough start in RPBE (13 atoms): 52 s on 8 vCPUs (Intel Xeon).", "HSE06-D3(BJ) single point of a molecule in VASP, after a rough start in RPBE (13 atoms): 58 s on 8 vCPUs (Intel Xeon).", "rev-vdW-DF2 single point in VASP, after a rough start in RPBE, 6 runs (140 to 153 atoms): 242 to 401 s each on 16 vCPUs (AMD EPYC, Intel Xeon).", "RPBE single point in VASP, after a rough start in RPBE, 6 runs (140 to 153 atoms): 209 to 339 s each on 16 vCPUs (AMD EPYC, Intel Xeon).", "HSE06-D3(BJ) single point in VASP, after a rough start in RPBE, 6 runs (140 to 153 atoms): 637 to 1,165 s each on 32 vCPUs (AMD EPYC, Intel Xeon).", "r²SCAN+rVV10 force constants by finite differences in VASP, 6 runs (140 to 153 atoms): 5,492 to 12,643 s each on 32 vCPUs (AMD EPYC, Intel Xeon).", "r²SCAN+rVV10 force constants by finite differences in VASP (13 atoms): 2,411 s on 8 vCPUs (AMD EPYC)."]}